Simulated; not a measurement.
{"formula": "Ba2Ag4Sb3As", "space_group": "P-4m2", "property": "electric field gradients and quadrupole couplings", "method": {"name": "r²SCAN+rVV10", "program": "dft", "known_error": "In our tests on 74 crystals, 83 quadrupole couplings of various elements lay typically 10% from the measured ones, and within 25% four times in five, though small ones can be far off."}, "notes": ["The gradients are for atoms at rest. Vzz is the tensor's principal value of largest size. A coupling is the size of eQVzz/h, for the isotope's tabulated quadrupole moment Q (Stone, IAEA, INDC(NDS)-0833, 2021). A site's number counts its element's sites in the structure's order.", "Spin–orbit coupling is left out, which can move the gradients at and beside Sb. In our tests it moved some heavy elements' by next to nothing, and Bi's in Bi₂Se₃ by over half."], "values": {"sites": {"Ba": {"Vzz_1e21_V_per_m2": 1.85, "asymmetry": 0.27, "isotope": "137Ba", "quadrupole_coupling_size_MHz": 10.5, "highest_NQR_line_MHz": 5.33}, "Ag1": {"Vzz_1e21_V_per_m2": -0.56, "asymmetry": 0.0}, "Ag2": {"Vzz_1e21_V_per_m2": -0.55, "asymmetry": 0.0}, "Ag3": {"Vzz_1e21_V_per_m2": -3.76, "asymmetry": 0.11}, "Sb1": {"Vzz_1e21_V_per_m2": -30.5, "asymmetry": 0.0, "isotope": "121Sb", "quadrupole_coupling_size_MHz": 401, "highest_NQR_line_MHz": 120}, "Sb2": {"Vzz_1e21_V_per_m2": 3.18, "asymmetry": 0.63, "isotope": "121Sb", "quadrupole_coupling_size_MHz": 41.8, "highest_NQR_line_MHz": 11.8}, "As": {"Vzz_1e21_V_per_m2": -20.9, "asymmetry": 0.0, "Vzz_axis": "along c", "isotope": "75As", "quadrupole_coupling_size_MHz": 157, "highest_NQR_line_MHz": 78.7}}}, "structure": {"cell": {"a": 4.792, "c": 11.281}, "sites": [["Ba", "2g", 0, 0.5, 0.2531], ["Ag", "1a", 0, 0, 0], ["Ag", "1b", 0.5, 0.5, 0], ["Ag", "2g", 0, 0.5, 0.6225], ["Sb", "1c", 0.5, 0.5, 0.5], ["Sb", "2g", 0, 0.5, 0.8652], ["As", "1d", 0, 0, 0.5]], "relaxed_in": "r²SCAN+rVV10", "starting_structure": "a calculated one from the Alexandria database"}, "ground_state": {"method": "r²SCAN+rVV10", "program": "dft", "energy_above_hull_meV_per_atom": 23, "magnetic_order": "none"}, "notes_on_the_results": {"notes": ["By Löwdin's projections, As's p orbital along the axis of Vzz holds 1.44 electrons, and the two across it 1.14 each on average. These counts move charge from anions to cations, so they compare only between sites with like neighbours, and to about 0.03 electron. In our tests such counts followed large changes of a gradient, but not always those of about 10%.", "At Ba, Ag1, Ag2, Ag3, Sb1 and Sb2, a coarser mesh of k-points may change the gradient by up to a quarter, or by 0.04 × 10²¹ V/m² where it is small."]}, "run_times": {"this_property": ["r²SCAN+rVV10 single point with electric field gradients, 2 runs (10 atoms): 19 s (1,440 k-points) and 40 s (726 k-points) on 16 vCPUs.", "r²SCAN+rVV10 single point (10 atoms, 384 k-points): 96 s on 4 vCPUs (Intel Xeon).", "Together these used 22 vCPU-minutes."]}}